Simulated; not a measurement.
{"formula": "Ba2ZrO4", "space_group": "I4/mmm", "property": "point defect", "of": {"defect": "Tm on Ba's site"}, "method": {"name": "r²SCAN supercell at one k-point, searched from several starting structures in PBEsol, corrected for its size, and set against HSE06's band edges, with the 4f electrons of Tm held in the core, as many as Tm³⁺ has", "program": "VASP 6.6.1, with our DFT code for the band edges and the permittivity, and pydefect 0.10.1 for the correction", "known_error": "This sort of defect wasn't checked systematically, but donors' levels deeper than 0.1 eV were 0.4 eV from measured ones on average, and anion vacancies' 0.6 eV; any level at which the 4f shell of Tm gains or loses an electron is missing, and so is any charge that needs one; formation energies were 0.5 eV off for Schottky and Frenkel pairs, nearly all in halides, and a like calculation of neutral oxygen vacancies was 0.8 eV off."}, "notes": ["Charges from +1 to −1 were calculated, in a supercell of 63 atoms whose images lie 11.2 Å apart. There, at one mean-value k-point, away from Γ, VASP relaxed eight defect structures with PBEsol, and then, with r²SCAN, the best at each charge that the defect held. A relaxation stops, often at its first step in the second functional, once it is predicted to gain under 4 meV more in the first or 8 meV in the second, and that gain is counted. One that runs out of steps may have up to 50 meV left. The size correction (after Kumagai and Oba) uses a static permittivity of 20 to 44 by axis.", "The 4f electrons of Tm are held in the core, so any band edge, level or trapping that they would bring is left out.", "The remaining notes are on the crystal's structure and ground state.", "The gap in r²SCAN is typically 20 to 30% too narrow, by our tests."], "values": {"host_band_gap_eV": 4.6, "stable_charges": [1, 0], "further_charges_may_be_stable": true, "transition_levels": [{"charges": "+1/0", "above_valence_band_eV": 4.6, "below_conduction_band_eV": 0.01, "kind": "shallow donor"}], "formation_energy_with_fermi_level_at_valence_band_top_eV": {"+1": -2.14, "0": 2.46}, "formation_energy_with_fermi_level_in_mid_gap_eV": 0.16, "growth_for_these_energies": {"favours_the_defect": "most", "chemical_potentials_from_elements_at_0_K_eV": {"Tm": -1.59, "Ba": 0.0}, "in_equilibrium_with": ["elemental Ba", "solid Ba₃Zr₂O₇ from the Materials Project", "solid BaTm₂O₄ from the Materials Project"]}}, "structure": {"cell": {"a": 4.196, "c": 13.474}, "sites": [["Ba", "4e", 0, 0, 0.3527], ["Zr", "2a", 0, 0, 0], ["O", "4c", 0, 0.5, 0], ["O", "4e", 0, 0, 0.1572]], "relaxed_in": "r²SCAN", "starting_structure": "a calculated one from the Materials Project"}, "ground_state": {"method": "r²SCAN", "program": "our DFT code", "energy_above_hull_meV_per_atom": 0, "magnetic_order": "none"}, "notes_on_the_results": {"notes": ["Aligned by the mean electrostatic potential, HSE06's valence-band top lies 0.74 eV below r²SCAN's, and its conduction-band bottom 0.24 eV above r²SCAN's, whose gap is 3.63 eV with the supercell's settings. Unless it is said below, a deep level stays put while those edges move, so its depth changes by that edge's shift.", "The level (+1/0) is shallow: no deeper state of its electron was found by a search that began in PBEsol, and a hydrogen-like model with a calculated band mass of 0.55 free-electron masses binds it by under 0.01 eV.", "At a charge of +1, it has 5 O at 2.14 to 2.36 Å, where Ba had 9 O at 2.63 to 2.97 Å, and lies 0.3 Å off the site.", "O₂ is taken as no richer than at 1000 K and 1 bar, and all else is at 0 K. With the Fermi level less than 2.14 eV above the valence-band top its energy is below zero, so it would form until it had pushed the Fermi level back.", "A DX centre isn't ruled out, since the search has missed that deep state of charge −1 in other such donors. Places off the site weren't searched at a charge of +1, and so small an ion may lie lower at one. Only the nearest neighbours are listed, so longer bonds may be left out. HSE06 often makes so wide a gap too narrow, by a few tenths of an eV or, in the widest, by over 2 eV, so levels may lie further from one edge or both than is given, and one just inside the true gap may be missed. The edges' error also passes into the formation energies of charged states, and of those with a shallow or localised carrier."]}, "run_times": {"this_property": ["Our DFT code, r²SCAN single point (7 atoms, 72 k-points): 6 s on 4 vCPUs (AMD EPYC).", "Our DFT code, HSE06 single point with band energies (7 atoms, 75 k-points, bands at 3 k-points): 19 s on 16 vCPUs (AMD EPYC).", "Our DFT code, r²SCAN single point with band energies (7 atoms, 147 k-points, bands at 4 k-points): 6 s on 4 vCPUs (AMD EPYC).", "Our DFT code, r²SCAN DFPT Γ-point phonons, permittivity and Born charges with their ground state (7 atoms, 72 k-points, 72-point k-mesh for the density and further k-points of its own for the field's response): 48 s on 4 vCPUs (Intel Xeon Platinum 8259CL).", "pydefect, finite-size charge corrections, 12 runs: 2 to 3 s each on 4 vCPUs, summing to 28 s.", "Its runs, timed or not, include those on the perfect crystal, and any on an element, but not those behind its hull of competing phases."]}}